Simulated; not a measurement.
{"material": "amorphous Ti₀.₆Sn₀.₄O₂ on GaN", "family": "amorphous insulators on GaN and silicon carbide", "design": {"channel": "GaN", "host": "Ti", "guest": "Sn", "share": 0.4, "nitrogen": 0}, "what": "one cell of amorphous Ti₀.₆Sn₀.₄O₂", "formula": "Sn14Ti21O70", "method": "Quenched from the melt with the learned potential PET-MAD, which also gave the vibrations, and relaxed with its cell in r²SCAN (our DFT code). The gap with vibrations is from one snapshot, so its difference from the gap at rest is noisy. A gap is at Γ. It passes over one filled level for every 20 anions, and up to as many empty ones that are spread over fewer than ten atoms. The optical permittivity is from r²SCAN in VASP.", "check_against_measurements": {"summary": "Barriers for holes were compared with 18 photoemission values from three groups, mostly of simple oxides on GaN. A change of insulator within one group's values was 0.63 eV off, against 1.03 eV for predicting no change, but among the metal oxides alone it was hardly better than predicting no change. Barriers for electrons failed the same check (1.6 eV off, no better than no change), and oxynitrides, the interface's own dipole and the other properties are unchecked.", "properties": {"barrier for holes": {"bar": "missed, with an error in a change of 0.63 eV, where 0.5 was allowed and predicting no change gives 1.03", "least_change_taken_as_resolved": "0.65 eV"}}, "failed": {"barrier for electrons": "an error in a change of 1.63 eV, against a bar of 0.50 and 1.60 for predicting no change"}}, "known_limit": "Against 12 measured cases on GaN and SiC, ten of this method's conduction edges were within about 0.8 eV, as often high as low. MgO's was about 3 eV too low, and that of an oxide of Al and Ti 1.5 eV too high. So a change in the barrier for electrons between insulators was no better than predicting none.", "caveats": ["By our own rule, a cell is partly crystallised if its cations' strongest Bragg peak is over half a perfect crystal's. Glassy ones have 0.15 to 0.4 of it, and some lie between.", "The hybrid's gaps of these glasses can miss those of real films by about 2 eV either way. Silica's is 9.9 eV against a measured 8.9 (Afanas'ev and Stesmans, 2000), and MgO's barriers on GaN are 2.3 eV for holes and 0.1 for electrons, against a measured 1.2 and 2.8 (Supardan and colleagues, 2019)."], "quench_ps": 14.7, "partly_crystallised": false, "density_g_cm3": 4.391, "optical_permittivity_zz": 4.128, "gap_ev": {"r2scan": 2.998, "hse06": 4.175, "dielectric_dependent_pbe0": 4.859, "dielectric_dependent_pbe0_with_vibrations": 4.947}, "cations": {"Sn": {"anions_around": 5.286, "median_bond_angstrom": 2.036}, "Ti": {"anions_around": 5.286, "median_bond_angstrom": 1.924}}, "largest_force_left_ev_angstrom": 0.06, "structure_from_learned_potential": {"lattice_angstrom": [[11.279, 0.0, 0.0], [0.0, 11.279, 0.0], [0.0, 0.0, 11.279]], "sites_fractional": [["Sn", 0.6643, 0.8435, 0.3785], ["O", 0.2779, 0.5713, 0.4894], ["O", 0.229, 0.8356, 0.7416], ["Sn", 0.3452, 0.1674, 0.6132], ["O", 0.003, 0.0675, 0.3996], ["O", 0.4709, 0.9041, 0.7172], ["O", 0.3284, 0.7928, 0.4869], ["O", 0.289, 0.3965, 0.2875], ["O", 0.8848, 0.0132, 0.6307], ["O", 0.4693, 0.518, 0.3786], ["O", 0.4595, 0.4461, 0.839], ["O", 0.5088, 0.173, 0.6989], ["O", 0.7857, 0.4339, 0.5231], ["O", 0.1417, 0.3924, 0.4891], ["Ti", 0.1588, 0.1158, 0.3575], ["Sn", 0.9506, 0.9507, 0.2667], ["Ti", 0.6144, 0.1106, 0.9141], ["O", 0.7236, 0.8332, 0.9815], ["Sn", 0.5753, 0.4764, 0.2434], ["Ti", 0.7244, 0.6979, 0.0962], ["O", 0.3042, 0.1514, 0.0498], ["Sn", 0.8673, 0.0607, 0.8019], ["Ti", 0.8502, 0.0743, 0.4953], ["O", 0.4637, 0.2736, 0.4271], ["O", 0.4382, 0.1446, 0.2325], ["O", 0.0714, 0.5572, 0.3264], ["O", 0.1218, 0.6462, 0.6384], ["Ti", 0.2983, 0.7649, 0.0952], ["O", 0.592, 0.2625, 0.907], ["O", 0.914, 0.2249, 0.7801], ["O", 0.2719, 0.4098, 0.0648], ["O", 0.6758, 0.1021, 0.5074], ["Ti", 0.378, 0.6548, 0.3798], ["Sn", 0.5822, 0.0171, 0.6315], ["O", 0.7649, 0.6969, 0.3927], ["Ti", 0.2677, 0.7256, 0.6348], ["O", 0.0438, 0.498, 0.0859], ["O", 0.2373, 0.1972, 0.4747], ["O", 0.9398, 0.6064, 0.4771], ["Ti", 0.0893, 0.5347, 0.512], ["Sn", 0.3223, 0.3885, 0.4647], ["O", 0.4882, 0.3587, 0.1538], ["Sn", 0.8612, 0.3442, 0.6636], ["Ti", 0.5479, 0.7421, 0.6737], ["Ti", 0.798, 0.3306, 0.3748], ["Ti", 0.3471, 0.2789, 0.171], ["O", 0.3726, 0.8877, 0.2065], ["Ti", 0.8996, 0.5043, 0.0163], ["O", 0.3416, 0.8925, 0.9892], ["O", 0.1159, 0.9863, 0.9538], ["Ti", 0.0305, 0.849, 0.9739], ["Ti", 0.9292, 0.6537, 0.3163], ["Sn", 0.7769, 0.6075, 0.5507], ["Ti", 0.5441, 0.3309, 0.763], ["O", 0.9104, 0.2942, 0.27], ["O", 0.9369, 0.4699, 0.8637], ["O", 0.3682, 0.3446, 0.6324], ["O", 0.1767, 0.5303, 0.8348], ["O", 0.5514, 0.9798, 0.3382], ["O", 0.7916, 0.1002, 0.9717], ["O", 0.9912, 0.7025, 0.8883], ["O", 0.7117, 0.8403, 0.2001], ["O", 0.1041, 0.0104, 0.1983], ["O", 0.6243, 0.8566, 0.5573], ["O", 0.8711, 0.238, 0.5126], ["O", 0.2583, 0.0895, 0.7401], ["O", 0.2533, 0.9873, 0.3777], ["O", 0.6879, 0.0412, 0.7778], ["Ti", 0.1421, 0.1056, 0.0739], ["O", 0.8116, 0.3753, 0.0517], ["O", 0.9226, 0.8852, 0.0905], ["O", 0.4994, 0.7608, 0.3561], ["O", 0.5972, 0.616, 0.1398], ["O", 0.6583, 0.7511, 0.7848], ["O", 0.679, 0.233, 0.32], ["O", 0.6073, 0.6228, 0.5854], ["O", 0.7799, 0.6219, 0.9556], ["O", 0.1449, 0.7669, 0.0661], ["O", 0.0267, 0.204, 0.0369], ["O", 0.6888, 0.3681, 0.7201], ["O", 0.8552, 0.6599, 0.7046], ["O", 0.734, 0.4635, 0.3043], ["O", 0.9054, 0.896, 0.8494], ["Sn", 0.3334, 0.9544, 0.8212], ["Ti", 0.7499, 0.9544, 0.0838], ["O", 0.0006, 0.7901, 0.3121], ["O", 0.856, 0.6281, 0.165], ["O", 0.4385, 0.0446, 0.5117], ["O", 0.4002, 0.6709, 0.7042], ["Sn", 0.3218, 0.503, 0.9212], ["O", 0.1913, 0.2091, 0.2286], ["Ti", 0.8118, 0.7425, 0.84], ["Sn", 0.1781, 0.5039, 0.1956], ["Ti", 0.5511, 0.1524, 0.376], ["Sn", 0.8701, 0.2227, 0.1098], ["O", 0.2912, 0.6492, 0.236], ["O", 0.4636, 0.0546, 0.9101], ["O", 0.9947, 0.4636, 0.6496], ["O", 0.8337, 0.068, 0.1916], ["Sn", 0.4259, 0.0202, 0.0963], ["O", 0.6049, 0.0376, 0.0768], ["O", 0.8149, 0.9426, 0.3918], ["Ti", 0.0326, 0.5737, 0.7806], ["Ti", 0.3942, 0.9174, 0.3847], ["O", 0.3587, 0.6506, 0.0037]]}, "structure_after_r2scan": {"lattice_angstrom": [[11.301, -0.153, -0.121], [-0.153, 11.307, -0.307], [-0.121, -0.307, 11.221]], "sites_fractional": [["Sn", 0.6618, 0.8453, 0.3762], ["O", 0.2796, 0.5673, 0.4831], ["O", 0.2276, 0.8371, 0.7322], ["Sn", 0.3445, 0.1771, 0.6237], ["O", 0.003, 0.0683, 0.4066], ["O", 0.4709, 0.9109, 0.7138], ["O", 0.3359, 0.7918, 0.4865], ["O", 0.2894, 0.402, 0.2846], ["O", 0.8817, 0.0132, 0.6316], ["O", 0.4799, 0.53, 0.3628], ["O", 0.4628, 0.4407, 0.8563], ["O", 0.5122, 0.1867, 0.7074], ["O", 0.7706, 0.4253, 0.5444], ["O", 0.1283, 0.3876, 0.459], ["Ti", 0.1596, 0.1069, 0.3624], ["Sn", 0.9473, 0.9477, 0.2708], ["Ti", 0.6192, 0.1065, 0.9242], ["O", 0.7223, 0.8253, 0.9777], ["Sn", 0.588, 0.4764, 0.2385], ["Ti", 0.7272, 0.6918, 0.0853], ["O", 0.3047, 0.1514, 0.0531], ["Sn", 0.8669, 0.0588, 0.8049], ["Ti", 0.8488, 0.0815, 0.5011], ["O", 0.4571, 0.2828, 0.4259], ["O", 0.4421, 0.1443, 0.235], ["O", 0.0696, 0.5636, 0.3177], ["O", 0.1197, 0.6447, 0.6292], ["Ti", 0.2965, 0.7666, 0.0929], ["O", 0.6086, 0.2601, 0.9321], ["O", 0.9124, 0.2234, 0.7888], ["O", 0.2714, 0.4069, 0.0635], ["O", 0.6765, 0.1114, 0.5161], ["Ti", 0.3809, 0.6504, 0.3738], ["Sn", 0.5797, 0.0261, 0.6317], ["O", 0.7658, 0.7038, 0.3939], ["Ti", 0.2704, 0.7237, 0.6254], ["O", 0.0481, 0.5024, 0.0703], ["O", 0.2345, 0.1966, 0.4837], ["O", 0.9254, 0.5788, 0.4621], ["Ti", 0.0799, 0.5277, 0.4993], ["Sn", 0.3076, 0.382, 0.4667], ["O", 0.4941, 0.3516, 0.1545], ["Sn", 0.8655, 0.3533, 0.6858], ["Ti", 0.5464, 0.7496, 0.6634], ["Ti", 0.7985, 0.3318, 0.3893], ["Ti", 0.3507, 0.2785, 0.1768], ["O", 0.3706, 0.8924, 0.2037], ["Ti", 0.902, 0.5, 0.0034], ["O", 0.3428, 0.8908, 0.9837], ["O", 0.1148, 0.9855, 0.9586], ["Ti", 0.0295, 0.8484, 0.9745], ["Ti", 0.9223, 0.6495, 0.312], ["Sn", 0.7655, 0.5997, 0.5383], ["Ti", 0.5613, 0.3304, 0.7945], ["O", 0.9066, 0.2985, 0.2774], ["O", 0.9319, 0.4667, 0.8418], ["O", 0.3497, 0.3533, 0.6365], ["O", 0.1788, 0.5297, 0.8288], ["O", 0.5498, 0.9836, 0.342], ["O", 0.7952, 0.0958, 0.9779], ["O", 0.9942, 0.7024, 0.8785], ["O", 0.7103, 0.834, 0.1976], ["O", 0.0992, 0.0083, 0.2032], ["O", 0.6192, 0.8649, 0.5533], ["O", 0.8765, 0.2448, 0.5215], ["O", 0.264, 0.0932, 0.7461], ["O", 0.2513, 0.9802, 0.3824], ["O", 0.6861, 0.0439, 0.7811], ["Ti", 0.1432, 0.1055, 0.0845], ["O", 0.823, 0.3708, 0.048], ["O", 0.9198, 0.8763, 0.0917], ["O", 0.4959, 0.7663, 0.3465], ["O", 0.6036, 0.6035, 0.1262], ["O", 0.6615, 0.755, 0.7732], ["O", 0.6777, 0.2351, 0.3293], ["O", 0.5984, 0.6301, 0.5677], ["O", 0.7848, 0.6178, 0.9428], ["O", 0.1432, 0.7695, 0.064], ["O", 0.0313, 0.2048, 0.05], ["O", 0.7002, 0.3775, 0.7512], ["O", 0.8526, 0.6559, 0.6925], ["O", 0.7375, 0.4706, 0.3241], ["O", 0.9034, 0.8949, 0.8475], ["Sn", 0.3341, 0.9561, 0.8186], ["Ti", 0.7493, 0.9471, 0.0866], ["O", 0.9911, 0.7896, 0.3194], ["O", 0.8551, 0.6205, 0.1567], ["O", 0.4374, 0.0568, 0.5139], ["O", 0.401, 0.6763, 0.6991], ["Sn", 0.3188, 0.4967, 0.9222], ["O", 0.2023, 0.2001, 0.2392], ["Ti", 0.8126, 0.739, 0.8305], ["Sn", 0.1776, 0.5042, 0.1917], ["Ti", 0.5459, 0.1582, 0.3822], ["Sn", 0.8727, 0.2206, 0.1155], ["O", 0.2886, 0.6519, 0.2308], ["O", 0.4635, 0.0604, 0.9144], ["O", 0.0034, 0.459, 0.639], ["O", 0.8376, 0.0655, 0.1933], ["Sn", 0.4265, 0.0205, 0.0956], ["O", 0.6065, 0.029, 0.0793], ["O", 0.8095, 0.9502, 0.3902], ["Ti", 0.0411, 0.5769, 0.7685], ["Ti", 0.3952, 0.9177, 0.3845], ["O", 0.3574, 0.6513, 0.0003]]}, "run_times": ["r²SCAN and HSE06 on the channel's crystal in our DFT code (4 atoms): 11 s on 16 vCPUs (Intel Xeon).", "melt, quench and vibrations of the glass with PET-MAD, 6 runs (105 atoms): 1,969 to 2,118 s each on 4 vCPUs (AMD EPYC).", "r²SCAN relaxation of the glass in our DFT code, 6 runs (105 atoms): 303 to 502 s each on 16 vCPUs (Intel Xeon).", "levels of the glass in our DFT code, once with HSE06 and twice with dielectric-dependent PBE0, 6 runs (105 atoms): 465 to 864 s each on 16 vCPUs (Intel Xeon).", "melt and quench of the insulator on the channel with PET-MAD, 10 runs (288 atoms): 714 to 1,967 s each on 16 vCPUs (AMD EPYC, Intel Xeon).", "r²SCAN relaxation of the stack in our DFT code, 10 runs (378 atoms): 444 to 991 s each on 16 vCPUs (Intel Xeon)."]}